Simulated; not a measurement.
{"property": "energy of a planar fault", "host": "Cu3Au", "host_structure": "L1₂", "fault": "complex stacking fault on (1 1 1), with a shift of 1/6[1 1 -2]", "series": ["The complex stacking fault on (1 1 1), with a shift of 1/6[1 1 -2] in L1₂ crystals", "Planar faults in L1₂ Cu3Au"], "definition": "The energy is the excess over the perfect crystal, for each unit of the fault's area.", "method": "r²SCAN, with plane waves and PAW, in a periodic cell of 44 atoms with no vacuum, and one fault in its 24 Å. The learned potential PET-MAD relaxed 4 shaken starts, and 4 in cells doubled in the plane. r²SCAN relaxed the ideal structure, the potential's lowest and a shake of the best, with the atoms and the cell's third vector free. No atom was added or removed. The plane waves faded out smoothly about a cutoff of 450 eV, with Gaussian smearing of 0.2 eV, and energies are taken to zero width. It was relaxed on 8×8×2 (generalised) k-points, and its energy is on 15×15×4 (generalised). The DFT code's search for lower electronic states ran on each final structure, on the coarser mesh, and included magnetic ones. PBEsol, RPBE and LDA repeated it as single points on r²SCAN's structures, at 360, 360 and 360 eV. The structures were scaled by 0.994 for PBEsol, 1.024 for RPBE and 0.983 for LDA, which brings the pure host to that functional's own volume. There is no spin–orbit coupling, and no vibration or temperature. Neighbours are listed out to 3.22 Å, or to 1.22 times the nearest one's distance if that is more.", "known_errors": "This method missed its check against measurements. On 15 faults in eight ordered metals the median error was 41% (57 mJ/m²), 13 were too high, seven of them twofold or more, and only 52 of 75 pairs were in the right order. Cells half as long again moved 14 faults' energies by 1.2 mJ/m² (0.5%) on average, and at most by 9 (2.5%). A search with about three times the starts changed none of 19 boundaries drawn at random. A metal's expansion is an estimate, corrected by the finer mesh's stress and a guessed stiffness, and can differ by 0.05 Å from its relaxed structure's.", "fault_energy_mJ_per_m2": {"r2SCAN": 157, "PBEsol": 151, "RPBE": 120, "LDA": 165}, "agreement": "The methods agree on the sign. They span 45, or 30% of their mean size.", "at_the_fault_r2SCAN": {"energy_for_each_cell_of_the_plane_meV": 235.9, "area_of_that_cell_ang2": 24.15, "on_the_coarser_mesh_mJ_per_m2": 175, "expansion_along_the_normal_ang": 0.04, "nearest_inequivalent_atoms": [{"element": "Cu", "height_ang": -3.23, "neighbours_ang": "1 Au at 2.612, 1 Cu at 2.616, 1 Cu at 2.622, 2 Cu at 2.634, 2 Au at 2.637, 1 Cu at 2.639, 1 Au at 2.645, 1 Cu at 2.659, 1 Cu at 2.665, 1 Cu at 2.694", "bader_charge_e": 0.2}, {"element": "Cu", "height_ang": -3.23, "neighbours_ang": "1 Au at 2.618, 2 Cu at 2.622, 1 Au at 2.633, 2 Cu at 2.633, 2 Au at 2.640, 4 Cu at 2.659", "bader_charge_e": 0.19}, {"element": "Au", "height_ang": -3.21, "neighbours_ang": "4 Cu at 2.638, 5 Cu at 2.647, 2 Cu at 2.656, 1 Cu at 2.677", "bader_charge_e": -0.57}, {"element": "Au", "height_ang": -1.11, "neighbours_ang": "4 Cu at 2.614, 1 Cu at 2.618, 2 Cu at 2.643, 4 Cu at 2.666, 1 Au at 2.834", "bader_charge_e": -0.53}, {"element": "Cu", "height_ang": -1.0, "neighbours_ang": "2 Cu at 2.589, 2 Cu at 2.609, 2 Au at 2.643, 1 Cu at 2.646, 2 Cu at 2.672, 1 Au at 2.677, 2 Cu at 2.694", "bader_charge_e": 0.14}, {"element": "Cu", "height_ang": 1.06, "neighbours_ang": "2 Cu at 2.589, 2 Cu at 2.609, 2 Au at 2.643, 1 Cu at 2.646, 2 Cu at 2.672, 1 Au at 2.677, 2 Cu at 2.694", "bader_charge_e": 0.14}, {"element": "Au", "height_ang": 1.18, "neighbours_ang": "4 Cu at 2.614, 1 Cu at 2.618, 2 Cu at 2.643, 4 Cu at 2.666, 1 Au at 2.834", "bader_charge_e": -0.53}, {"element": "Au", "height_ang": 3.27, "neighbours_ang": "4 Cu at 2.638, 5 Cu at 2.647, 2 Cu at 2.656, 1 Cu at 2.677", "bader_charge_e": -0.57}, {"element": "Cu", "height_ang": 3.29, "neighbours_ang": "1 Au at 2.612, 1 Cu at 2.616, 1 Cu at 2.622, 2 Cu at 2.634, 2 Au at 2.637, 1 Cu at 2.639, 1 Au at 2.645, 1 Cu at 2.659, 1 Cu at 2.665, 1 Cu at 2.694", "bader_charge_e": 0.2}, {"element": "Cu", "height_ang": 3.29, "neighbours_ang": "1 Au at 2.618, 2 Cu at 2.622, 1 Au at 2.633, 2 Cu at 2.633, 2 Au at 2.640, 4 Cu at 2.659", "bader_charge_e": 0.19}]}, "starts_on_the_coarser_mesh_r2SCAN": [{"start": "the ideal structure", "atoms": 44, "energy_mJ_per_m2": 175, "sideways_move_from_the_ideal_ang": 0.15, "ended": "as the one given"}, {"start": "the potential's lowest", "atoms": 44, "energy_mJ_per_m2": 175, "sideways_move_from_the_ideal_ang": 0.15}, {"start": "a shake of the best", "atoms": 44, "energy_mJ_per_m2": 177, "sideways_move_from_the_ideal_ang": 0.08}], "perfect_crystal_r2SCAN": {"space_group": "Pm-3m (221)", "unstrained_cell_to_which_the_indices_refer": {"a_ang": 3.734, "b_ang": 3.734, "c_ang": 3.734, "alpha": 90.0, "beta": 90.0, "gamma": 90.0}, "bulk_modulus_at_fixed_shape_and_sites_GPa": 161, "atoms": [{"element": "Cu", "neighbours_ang": "4 Au at 2.640, 8 Cu at 2.640", "bader_charge_e": 0.19}, {"element": "Au", "neighbours_ang": "12 Cu at 2.640", "bader_charge_e": -0.57}]}, "structure_r2SCAN": {"space_group": "C2/m (12)", "cell_ang": [[5.281, 0.0, 0.0], [2.64, 4.573, 0.0], [-1.183, 2.366, 23.762]], "atoms_ang": ["Cu 3.889 3.769 1.054", "Cu 5.209 1.483 1.054", "Cu 6.529 3.769 1.053", "Au 2.569 1.483 1.051", "Cu 3.888 0.724 3.210", "Cu 2.571 3.006 3.210", "Cu 1.253 0.723 3.208", "Au 5.212 3.009 3.213", "Cu 1.254 2.247 5.372", "Cu 5.213 4.536 5.372", "Cu 3.892 2.247 5.371", "Au 2.574 4.535 5.357", "Cu 3.887 3.782 7.517", "Cu 5.219 1.475 7.517", "Cu 6.545 3.779 7.513", "Au 2.575 1.486 7.539", "Cu 6.571 5.303 9.693", "Cu 2.597 3.040 9.693", "Cu 3.899 5.300 9.743", "Au 5.213 3.009 9.631", "Cu 0.017 1.550 11.860", "Cu 3.991 3.813 11.860", "Cu 2.689 1.552 11.810", "Au 1.376 3.843 11.922", "Cu 2.701 3.070 14.036", "Cu 6.650 5.378 14.036", "Cu 5.324 3.074 14.040", "Au 4.014 5.366 14.015", "Cu 5.334 4.606 16.181", "Cu 1.375 2.316 16.181", "Cu 2.696 4.605 16.182", "Au 4.014 2.318 16.197", "Cu 2.700 6.129 18.344", "Cu 4.017 3.847 18.344", "Cu 5.335 6.129 18.345", "Au 1.377 3.844 18.341", "Cu 2.700 3.083 20.499", "Cu 1.380 5.370 20.499", "Cu 0.059 3.083 20.500", "Au 4.019 5.369 20.502", "Cu 5.343 4.609 22.658", "Cu 1.383 2.323 22.658", "Cu 2.703 4.609 22.658", "Au 4.023 2.323 22.658"]}, "run_times": ["r²SCAN relaxation of the perfect crystal, in the DFT code (4 atoms): 24 s on 8 vCPUs (AMD EPYC).", "a search of a boundary's structures on the learned potential PET-MAD (44 atoms): 38 s on 16 vCPUs (Intel Xeon).", "r²SCAN relaxation of a fault, with single points of it and of the perfect crystal, in the DFT code (44 atoms): 1,170 s on 16 vCPUs (AMD EPYC).", "PBEsol search for the perfect crystal's volume, in the DFT code (4 atoms): 5 s on 8 vCPUs (AMD EPYC).", "PBEsol single points on r²SCAN's structures, in the DFT code (44 atoms): 508 s on 16 vCPUs (Intel Xeon 6975P-C).", "RPBE search for the perfect crystal's volume, in the DFT code (4 atoms): 9 s on 8 vCPUs (AMD EPYC).", "RPBE single points on r²SCAN's structures, in the DFT code (44 atoms): 495 s on 16 vCPUs (Intel Xeon 6975P-C).", "LDA search for the perfect crystal's volume, in the DFT code (4 atoms): 6 s on 8 vCPUs (AMD EPYC).", "LDA single points on r²SCAN's structures, in the DFT code (44 atoms): 564 s on 16 vCPUs (Intel Xeon 6975P-C)."]}